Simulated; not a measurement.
{"property": "migration barrier, by several methods", "host": "In2O3", "host_structure": "bixbyite", "defect": "interstitial K", "charge": 1, "unpaired_electrons": 0, "definition": "The highest point of the lowest path that was found on which the guest can travel without end in at least one direction, counted from the defect's lowest form (a form is a relaxed local minimum), at a fixed charge and spin. As for diffusion in equilibrium, the path needn't pass through that form, though a guest that starts there has to get out of it first. The guest may take a host atom's site while that atom stays beside it (within 3.3 Å for the lowest form, unless the path has a lower one, and about 4.7 Å on the way, or 0.3 Å more in the larger cell). It leaves out the energy to form the defect, and any trapping at others. That path is r²SCAN's, for travel in all three dimensions. Only this charge was tried. It needn't be the stable one at a given Fermi level.", "in_every_method": "The structures are r²SCAN's, in fixed supercells on the host's r²SCAN lattice, and the other methods' values are at those. A method shares the doubts of those that it builds on. There is no zero-point, thermal or spin–orbit term, and the two functionals have no added dispersion term. The values are for supercells with no spin polarisation, and a state with opposite moments on two parts of the defect can be lower. A charged cell has a uniform background, and no correction, which would nearly cancel in a barrier.", "check_against_measurements": "The only measured barriers of interstitials in oxides were of H, Li and He in TiO₂, SnO₂ and In₂O₃. The methods agreed far better with each other than with those. The search can miss a lower form or path, which no later method would mend, and a measured barrier can include trapping or be along a harder direction.", "methods": [{"method": "r²SCAN", "program": "dft", "how": "Plane-wave PAW DFT, on the host's r²SCAN lattice, with the supercell fixed and all atoms free. Forms were relaxed from many starts and joined by climbing-image elastic bands, in r²SCAN at 420 eV, in 80 sites with one mean-value k-point. The search then went on from its low forms and hops in 320 sites with one mean-value k-point. In all it took 95 relaxations and 40 bands in r²SCAN. r²SCAN's barrier is from single points on the deciding structures, at 520 eV with 2×2×2 k-points. Those runs were made earlier, and aren't among the times below.", "known_error": "It missed 5 measured barriers in oxides by 0.42 eV on average (at worst 1.16 too low).", "barrier_eV": 1.91}, {"method": "HSE06", "program": "dft", "how": "r²SCAN's value, plus the change from r²SCAN to HSE06 in self-consistent single points, in 80 sites at 520 eV with one mean-value k-point.", "known_error": "It missed 5 measured barriers in oxides by 0.44 eV on average (at worst 1.17 too low).", "barrier_eV": 1.9}, {"method": "RPA+ on r²SCAN's orbitals", "program": "dft", "how": "r²SCAN's value, plus the change from r²SCAN to exact exchange with random-phase correlation and a local short-range correction, evaluated once on r²SCAN's orbitals. That is for the whole cell of 80 sites at 500 eV, without the cores' correlation, at the one k-point (½, ½, 0).", "known_error": "It missed 5 measured barriers in oxides by 0.47 eV on average (at worst 1.16 too low). Another k-point moved its change by up to 0.24 eV in a test with a small gap, and by 0.03 or less in four others.", "barrier_eV": 1.97, "each_run_with_its_scf": ["19.6 minutes on 32 vCPUs, with 23 GiB", "21.3 minutes on 32 vCPUs, with 23 GiB"]}, {"method": "RPA+ on HSE06's orbitals", "program": "dft", "how": "HSE06's value, plus the change from HSE06 to exact exchange with random-phase correlation and a local short-range correction, evaluated once on HSE06's orbitals. That is for the whole cell of 80 sites at 500 eV, without the cores' correlation, at the one k-point (½, ½, 0).", "known_error": "It missed 5 measured barriers in oxides by 0.47 eV on average (at worst 1.16 too low). Other k-points moved its change by up to 0.05 eV in five hops in Si and Ge.", "barrier_eV": 1.99, "each_run_with_its_scf": ["26.9 minutes on 32 vCPUs, with 27 GiB", "28.7 minutes on 32 vCPUs, with 27 GiB"]}, {"method": "CCSD(T) embedded in RPA+", "program": "dft", "how": "The value in RPA+ on HSE06's orbitals, plus the change when coupled cluster with singles, doubles and perturbative triples replaces it for a region around the defect, in the same cell and at the same k-point. It keeps about 8 to 11 virtual natural orbitals for each occupied one, with an MP2 correction for more. The rest of the crystal stays in RPA+.", "known_error": "It missed 5 measured barriers in oxides by 0.46 eV on average (at worst 1.13 too low). A larger region or more virtual orbitals moved it by up to 0.03 eV in five simple closed-shell hops.", "why_null": "It wasn't run, since a region of whole shells, with all the nearest neighbours of the atoms that change, would have over about 48 occupied orbitals, the limit that was set for these machines' memory.", "barrier_eV": null}], "structures": {"about": "r²SCAN's places in the smaller cell, in Å, of the atoms near the change, at the minimum and then at the saddle, where like atoms are paired by nearness. The saddle needn't lie beside the minimum, so the arrows needn't show a single hop, and an atom's periodic image may be nearer to the guest than the place that is shown.", "unit_cell_ang": [[10.157, 0.0, 0.0], [0.0, 10.157, 0.0], [0.0, 0.0, 10.157]], "supercell_ang": [[0.0, 10.157, 0.0], [10.157, 0.0, 0.0], [0.0, 0.0, -10.157]], "atoms": ["K 0.00 0.00 0.00 → 0.89 -1.64 -1.48", "O 2.20 -0.93 -0.20 → 2.20 -0.65 -0.08", "O -0.20 -2.59 -0.29 → -0.42 -2.64 -0.08", "O -0.29 -0.20 -2.59 → -0.34 -0.10 -2.70", "O 2.10 -3.05 -2.62 → 2.12 -3.18 -2.70", "O -0.22 2.20 -0.92 → -0.32 2.03 -0.67", "O -0.93 -0.21 2.20 → -0.69 -0.28 2.03", "O -0.67 -2.98 -3.07 → -0.66 -2.98 -3.02", "O 2.47 -0.24 -3.07 → 2.44 -0.30 -3.02", "In 0.90 -1.64 -3.82 → 0.89 -1.64 -4.07", "O -2.59 -0.29 -0.20 → -2.61 -0.32 -0.23", "In 1.15 -2.00 1.29 → 0.89 -1.64 1.42", "In 1.27 1.17 -2.00 → 1.23 1.10 -1.73", "In -2.00 1.28 1.16 → -1.65 1.23 0.90", "In -1.72 -1.72 -1.72 → -1.86 -1.72 -1.67", "In 3.48 -1.65 -1.67 → 3.63 -1.56 -1.67", "In 0.56 -4.18 -1.66 → 0.55 -4.38 -1.73", "O 2.43 1.99 -0.33 → 2.46 2.11 -0.24", "O 1.98 -0.33 2.44 → 2.10 -0.21 2.58", "O -0.34 2.44 1.99 → -0.24 2.48 2.09"]}, "run_times": ["r²SCAN single point, in the DFT code, 2 runs (81 atoms): 8 s each on 16 vCPUs (AMD EPYC).", "HSE06 single point, in the DFT code, 2 runs (81 atoms): 45 to 46 s each on 16 vCPUs (AMD EPYC).", "RPA+ single point on r²SCAN's orbitals, in the DFT code, 2 runs (81 atoms): 1,174 to 1,281 s each on 32 vCPUs (AMD EPYC).", "RPA+ single point on HSE06's orbitals, in the DFT code, 2 runs (81 atoms): 1,618 to 1,724 s each on 32 vCPUs (AMD EPYC)."]}